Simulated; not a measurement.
{"formula": "Na2Sb(SO4)F3", "space_group": "Cmce", "property": "Bader charges", "method": {"name": "r²SCAN, with Bader's analysis of the density", "program": "our DFT code", "known_error": "In our tests on over 100 crystals, our DFT code's and VASP's mean charges of an element differed by 0.01 e in the median, and by about 0.3 e at most, in perchlorates, where our DFT code's match a calculation with all the electrons."}, "notes": ["A Bader charge is not an oxidation state: in a salt it's usually smaller, and in an alloy it also counts how the atoms share the space.", "Our own script averages the atoms' charges, and gives any maximum of the density on a bond between two like atoms of a non-metal or metalloid to those atoms.", "The values leave out spin–orbit coupling.", "The remaining notes are on the crystal's structure and ground state.", "The gap in r²SCAN is typically 20 to 30% too narrow, by our tests."], "structure": {"cell": {"a": 15.024, "b": 7.131, "c": 11.086}, "sites": [["Na", "8d", 0.1175, 0, 0], ["Na", "8e", 0.25, 0.2194, 0.25], ["Sb", "8f", 0, 0.1102, 0.3358], ["S", "8d", 0.3166, 0, 0], ["O", "16g", 0.1249, 0.165, 0.4764], ["O", "16g", 0.2398, 0.0346, 0.6065], ["F", "8f", 0, 0.1212, 0.8825], ["F", "16g", 0.0925, 0.1904, 0.2192]], "relaxed_in": "r²SCAN", "starting_structure": "a measured one from the Crystallography Open Database"}, "values": {"mean_charges_e": {"Na": 0.91, "Sb": 2.19, "S": 4.07, "O": -1.44, "F": -0.77}, "mean_basin_volumes_Å3": {"Na": 8.6, "Sb": 17.8, "S": 3.5, "O": 15.8, "F": 15.6}}, "ground_state": {"method": "r²SCAN", "program": "our DFT code", "energy_above_hull_meV_per_atom": 0, "magnetic_order": "none"}, "run_times": {"this_property": ["Our DFT code, r²SCAN single point with Bader charges (44 atoms, 72 k-points): 25 s on 16 vCPUs (AMD EPYC)."]}}